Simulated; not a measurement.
{"formula": "Na2Sc2ZrS6", "space_group": "C2/m", "property": "effective masses", "method": {"name": "r²SCAN without spin–orbit coupling or phonons, as the bare bands' conductivity masses, averaged over each edge's carriers at 300 K", "program": "The DFT code and BoltzTraP2 26.3.1", "known_error": "In our tests against HSE06 with spin–orbit coupling, r²SCAN's mean masses were 8% off for the electrons of 12 semiconductors and 13% off for the holes of nine, which were mostly too light."}, "notes": ["A carrier's mass is the harmonic mean over directions.", "The distance to the next band is the least at one k-point, among the states within 0.1 eV of the edge.", "Coordinates of k are in the reciprocal axes of the conventional cell.", "The remaining notes are on the crystal's structure and ground state.", "The gap in r²SCAN is typically 20 to 30% too narrow, by our tests."], "structure": {"cell": {"a": 6.465, "b": 11.169, "c": 7.019, "beta": 107.92}, "sites": [["Na", "4g", 0, 0.1677, 0], ["Sc", "4h", 0, 0.3335, 0.5], ["Zr", "2c", 0, 0, 0.5], ["S", "4i", 0.2586, 0, 0.2858], ["S", "8j", 0.2366, 0.1662, 0.7144]], "relaxed_in": "r²SCAN", "starting_structure": "a calculated one from the Alexandria database"}, "values": {"electron_mass_mₑ": 0.76, "electron_masses_by_direction_mₑ": {"at 3° from a": 0.56, "along b": 0.69, "at 3° from the normal to the ab plane": 1.4}, "electron_density_of_states_mass_mₑ": 1.9, "effective_density_of_conduction_states_at_300_K_per_cm3": 6.6e+19, "conduction_bottom_at": "zone-boundary point k = (0.5, 0.5, −0.5)", "distance_to_the_next_conduction_band_eV": 0.26, "hole_mass_mₑ": 0.69, "hole_masses_by_direction_mₑ": {"along b": 0.47, "along a": 0.47, "normal to the ab plane": 13}, "hole_density_of_states_mass_mₑ": 1.9, "effective_density_of_valence_states_at_300_K_per_cm3": 6.4e+19, "valence_top_at": "Γ", "distance_to_the_next_valence_band_eV": 0.0}, "ground_state": {"method": "r²SCAN", "program": "dft", "energy_above_hull_meV_per_atom": 0, "magnetic_order": "none"}, "notes_on_the_results": {"notes": ["Two bands meet at the valence top, to within 5 meV."]}, "run_times": {"this_property": ["r²SCAN single point with band energies (11 atoms, 36 k-points, bands at 77 k-points): 8 s on 4 vCPUs (AMD EPYC).", "r²SCAN single point with band energies, 4 runs (11 atoms, 36 k-points): from 7 s to 9 s (both of those: bands at 320 k-points) on 16 vCPUs (AMD EPYC), summing to 33 s.", "BoltzTraP2, band interpolation and Boltzmann transport (11 atoms, 6 bands, 582 irreducible k-points): 5 s on 4 vCPUs (Intel Xeon).", "Together these used 9.7 vCPU-minutes."]}}